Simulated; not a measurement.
{"formula": "CsAg(SeO4)2", "space_group": "C2/m", "property": "refractive index and optical absorption", "method": {"name": "r²SCAN by independent particles, moved to HSE06's gap, without excitons, local fields, phonons or spin–orbit coupling", "program": "dft", "known_error": "In our tests on 54 crystals with direct gaps over 1.2 eV, it missed the refractive index measured below the gap by 3% on average, while Abbe numbers were about a quarter too high, and absorption near the edge was often only half the measured."}, "notes": ["Local fields, which are strong in a molecule or a molecular ion, would lower the index most along its bonds, and can halve the birefringence.", "The onsets share the error of HSE06's gap. In our one test on a compound with trivalent Cu, Ag or Au, the mixed-valent AgO, HSE06's gap was a few tenths of an eV narrower than the measured one, though it often overstates other metals' gaps between d levels.", "Coordinates of k are in the reciprocal axes of the conventional cell.", "The remaining notes are on the crystal's structure and ground state.", "In our tests on oxides and fluorides of Cu or Ag that is beyond divalent, the gap in r²SCAN was typically 45 to 65% narrower than HSE06's, which may itself be too wide."], "values": {"refractive_index_at_long_wavelengths": 2.0, "electronic_permittivity": 3.99, "refractive_index_at_589_nm": 2.3, "refractive_index_at_589_nm_by_polarisation": {"at 22° from c": 1.75, "along b": 2.49, "at 47° from a": 2.56}, "birefringence_at_long_wavelengths": 0.42, "birefringence_at_589_nm": 0.814, "abbe_number": null, "onset_of_direct_absorption_at_1_per_μm_eV": 2.19, "onset_above_band_gap_eV": 0.13, "onset_of_direct_absorption_at_10_per_μm_eV": 2.42, "direct_absorption_at_589_nm_per_μm": 0, "efficiency_of_an_ideal_solar_cell_0.5_μm_thick_by_direct_absorption_percent": 16.3}, "structure": {"cell": {"a": 10.613, "b": 5.347, "c": 7.909, "beta": 115.18}, "sites": [["Cs", "2a", 0, 0, 0], ["Ag", "2d", 0, 0.5, 0.5], ["Se", "4i", 0.1965, 0, 0.645], ["O", "4i", 0.1792, 0, 0.4327], ["O", "4i", 0.3524, 0, 0.8101], ["O", "8j", 0.114, 0.2468, 0.6916]], "relaxed_in": "r²SCAN", "starting_structure": "a calculated one, made by putting other elements into a structure from the Materials Project or the Crystallography Open Database and relaxing it with the learned potential PET-OMat"}, "ground_state": {"method": "r²SCAN", "program": "dft", "energy_above_hull_meV_per_atom": 31, "magnetic_order": "none"}, "notes_on_the_results": {"notes": ["Every transition is moved up by 1.06 eV, which makes the least direct gap 2.18 eV, as in HSE06. The band gap in HSE06 is 2.06 eV, and without phonons nothing is absorbed between the two.", "The transition across r²SCAN's least direct gap, at a point near k = (0, 0.49, 0.5), is weak: its Kane energy 2|p|²/m is 0.01 eV, as a mean over polarisations. The first transition at that point whose mean Kane energy is 1 eV or more lies 2.38 eV higher.", "Some polarisation reaches 1 per μm at 2.18 eV, and at 3.24 eV all of them do, a spread of 1.06 eV. The first polarisation lies at 36° from a and the last at 14° from c, 87° apart.", "Up to 9 eV, the mean ε₂, smoothed by 0.1 eV, has peaks of 3.3 at 3.3 eV, 3.3 at 4.4 eV and 2.0 at 7.9 eV.", "The mean index rises by 0.2450 from 656 to 486 nm, for an Abbe number of 5.3, which doesn't count, since the crystal absorbs at or near those wavelengths.", "Sunlight (AM1.5G) offers 13.3 mA/cm² above the band gap of 2.06 eV, of which a film 500 nm thick on a mirror, with no reflection at its front, absorbs 10.1 by direct transitions. With only the radiative loss of a perfect absorber with that gap, a film's efficiency would be 16.3%.", "In hindsight, the test on AgO probably shows no error of HSE06's."]}, "run_times": {"this_property": ["HSE06 single point with band energies (12 atoms, 100 k-points, bands at 5 k-points): 36 s on 16 vCPUs (AMD EPYC).", "r²SCAN single point with independent-particle optics (12 atoms, 100 k-points, 96 bands, k·p interpolation between the k-points): 43 s on 4 vCPUs (Intel Xeon).", "r²SCAN single point with independent-particle optics (12 atoms, 100 k-points, 1 k-point for the optics, 17 empty bands): 17 s on 4 vCPUs (Intel Xeon).", "Together these used 14 vCPU-minutes."]}}